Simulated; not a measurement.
{"subject": "Diffusion of one Y adatom on graphene", "series": ["Adatoms on graphene, in which the adatom changes", "Y adatoms on free-standing monolayers, in which the monolayer changes"], "substrate": "The cell has C₅₀ and one adatom, in 12.27 × 12.27 Å at 60°, and is 15.5 Å high. The sheet is free-standing, with no atom held, and its unstrained r²SCAN+rVV10 lattice constant is 2.455 Å. The clean slab was relaxed in each semilocal method, also from one random shake, which found nothing lower by over 0.02 eV.", "method": {"r²SCAN+rVV10": "Plane-wave PAW in the DFT code, with a cutoff of 450 eV (the middle of a smooth one), 4 × 4 k-points centred on Γ, Gaussian smearing of 0.05 eV extrapolated to zero, and a dipole correction. Spin is collinear, with a free moment. Each site and saddle is converged to 0.03 eV/Å on DFT's own forces, and each saddle's DFT curvature along its path is negative or nearly zero, unless a doubt says otherwise. Forces had an SCF tolerance of 1e-6 eV an atom, which is looser than the default. Each energy had the default, and the program's search for lower electronic states.", "rev-vdW-DF2": "Converged in the same way at its own lattice constant (+0.4%), with a cutoff of 420 eV. r²SCAN+rVV10's points didn't give its barriers, so it had a search of its own, from those paths.", "PBEsol": "Converged in the same way at its own lattice constant (+0.2%), with a cutoff of 420 eV. r²SCAN+rVV10's points didn't give its barriers, so it had a search of its own, from those paths.", "search": "The learned potential PET-MAD-S v1.6.0, corrected to this case's 54 r²SCAN+rVV10 points, proposed the structures. From 4 unlike places it found 1 site and traced 1 path between sites. Exchange with the surface's atoms isn't covered. Every energy here is DFT's, but which sites a saddle joins, and the stability of each point in other directions, rest on that corrected potential.", "left_out": "The energies have no zero-point or thermal part, and no spin–orbit coupling. The cell is neutral, and the surface has no defects but those named."}, "known_errors": ["Against 87 measured barriers on flat faces, mostly of metals, r²SCAN+rVV10's median error is 26% (0.08 eV), more often too high than too low, which misses our mark of 20%. Between cases that share an adatom or a substrate and differ by over 0.1 eV, it has the right order in 169 of 186 pairs, with a mean error of 47% of the mean difference. The measurements have errors too, and those of different laboratories sometimes differ severalfold. Only 9 of them aren't on metals (Ge(001), Si(001), TiO2(110), graphene), and there the median error is 31% (0.09 eV), or 26% in PBEsol.", "Against 26 measured adsorption energies of metal atoms, nearly all on metals, r²SCAN+rVV10's median error is 26% (0.53 eV; always guessing the measured median gives 15%), and it binds too strongly in 21. That misses our mark of 10%.", "A harder search from other starts, begun on another potential, was made for 10 random cases of this sort. It changed 1 of 8 barriers by over 0.03 eV (+0.03 eV), and 1 more had a value in only one of the searches. Rearranged structures are only met by chance, and it met one over 0.1 eV below the usual search's lowest in none of those cases. In one its lowest site was 0.4 eV (15%) higher.", "In 5 random cases on sheets, a wider cell changed barriers by a mean of 0.01 eV (2% of their mean size) and at most 0.02 eV, and adsorption energies by a mean of 0.03 eV (1% of their mean size) and at most 0.08 eV. In 1 case the larger cell gave no barrier."], "meanings": "An adsorption energy is from the clean slab and the free atom, and is negative where the atom binds. A barrier for hopping is the highest saddle on the lowest route that was found from the adatom's lowest site to a copy of it, less that site's energy. A structure counts as rearranged, and not as a site, if an atom of the slab has left its place, or if the adatom lies over 2 Å below where it would touch the slab from above (by covalent radii).", "doubts": ["Some of these results are doubtful; see the notes after them."], "energies_eV": {"barrier for hopping, in the easiest direction": {"rev-vdW-DF2": 0.255, "PBEsol": 0.361}, "adsorption energy": {"r²SCAN+rVV10": -1.73, "rev-vdW-DF2": -1.693, "PBEsol": -1.952}}, "not_found": ["r²SCAN+rVV10 has no barrier for hopping in the easiest direction, as it didn't converge on a saddle at the top of the path."], "agreement_between_methods": ["The barrier for hopping spans 0.106 eV among these 2 methods, or 34% of their mean size.", "The adsorption energy spans 0.259 eV among these 3 methods, or 14% of their mean size.", "They agree on the sign of each energy that more than one of them gives."], "rates_per_second": {"about": "At 25, 100, 250 and 400 °C, for crossing one copy of that saddle from the site that its barrier counts from, by transition-state theory with no tunnelling or recrossing. The prefactors haven't been checked against measurements, and an error of 0.1 eV in a barrier changes a rate 49-fold at 25 °C and 5.6-fold at 400 °C.", "hopping, in the easiest direction": {"prefactor": "6.2e12, 7.8e12, 1.1e13, 1.4e13 (assumed to be kT/h, so these rates may be tenfold off or more)", "rev-vdW-DF2": "3.0e8, 2.8e9, 3.8e10, 1.7e11", "PBEsol": "4.9e6, 1.0e8, 3.6e9, 2.8e10", "fastest_over_slowest": "62, 27, 10, 6.2"}}, "sites_and_saddles_in_r²SCAN+rVV10": {"lowest site": {"place": "a hexagon's centre", "nearest_neighbours_A": "2 C at 2.58, 2 C at 2.59, 2 C at 2.60", "height_over_the_clean_slab's_outermost_atom_A": 2.13, "most_displaced_atom_of_the_slab": "C, by 0.04 Å", "adatom's_Bader_charge_e": 0.99, "adatom's_Hirshfeld_moment_muB": 1.48, "cell's_moment_muB": 2.25, "change_in_the_work_function_eV": -1.35, "atoms_around_the_adatom_A": "Y 0.00 0.00 0.00; C 1.23 -0.72 -2.15; C -1.24 0.71 -2.14; C 1.23 0.71 -2.17; C 0.00 1.42 -2.17; C -0.01 -1.43 -2.17; C -1.24 -0.72 -2.16; C 2.46 1.42 -2.13; C -0.01 2.84 -2.13; C 2.46 -1.43 -2.13; C -0.01 -2.85 -2.13; C -2.47 -1.43 -2.13; C -2.48 1.42 -2.13"}}, "in_the_other_searches": {"rev-vdW-DF2": {"lowest site": {"place": "a hexagon's centre", "nearest_neighbours_A": "6 C at 2.56", "size_of_the_adatom's_moment_muB": 1.39}, "saddle of the easiest hop": {"place": "a bond's middle", "nearest_neighbours_A": "2 C at 2.44, 4 C at 2.90", "size_of_the_adatom's_moment_muB": 0.09}}, "PBEsol": {"lowest site": {"place": "a hexagon's centre", "nearest_neighbours_A": "6 C at 2.53", "size_of_the_adatom's_moment_muB": 1.35}, "saddle of the easiest hop": {"place": "a bond's middle", "nearest_neighbours_A": "2 C at 2.37, 2 C at 2.78, 2 C at 2.79", "size_of_the_adatom's_moment_muB": 0.23}}}, "clean_surface": {"work_function_eV": {"r²SCAN+rVV10": 4.27, "rev-vdW-DF2": 4.4, "PBEsol": 4.31}}, "free_atom": {"moment_muB": {"r²SCAN+rVV10": 1.0, "rev-vdW-DF2": 1.0, "PBEsol": 1.0}}, "notes_on_the_results": {"doubts": ["In rev-vdW-DF2 and PBEsol the spin differs between a site and its saddle. The barrier assumes that it changes freely, and a crossing of the two states elsewhere on the path could lie higher."]}, "run_times": ["r²SCAN+rVV10 scan of a sheet's lattice constant in the DFT code (2 atoms): 6 s on 8 vCPUs (AMD EPYC).", "r²SCAN+rVV10 relaxation of a clean slab (50 atoms): 67 s on 16 vCPUs (AMD EPYC).", "search for sites and paths on the learned potential PET-MAD-S v1.6.0 (51 atoms): 69 s on 8 vCPUs (AMD EPYC).", "r²SCAN+rVV10 single points that steer the search in the DFT code, 4 runs (51 atoms): 77 to 148 s each on 16 vCPUs (AMD EPYC, AMD EPYC 9755, Intel Xeon).", "search for sites and paths on the learned potential PET-MAD-S v1.6.0, corrected to the DFT points so far, 13 runs (51 atoms): 69 to 466 s each on 8 vCPUs (AMD EPYC, Intel Xeon).", "r²SCAN+rVV10 points that settle a minimum, and its search for lower states, in the DFT code (51 atoms): 598 s on 16 vCPUs (Intel Xeon).", "r²SCAN+rVV10 points that settle a saddle, and its search for lower states, in the DFT code, 3 runs (51 atoms): 2,714 to 4,997 s each on 16 vCPUs (AMD EPYC, Intel Xeon).", "r²SCAN+rVV10 single point of a clean slab, with the search for lower states, in the DFT code (50 atoms): 53 s on 16 vCPUs (AMD EPYC).", "r²SCAN+rVV10 states of a free atom in the DFT code (1 atoms): 132 s on 8 vCPUs (Intel Xeon).", "rev-vdW-DF2 scan of a sheet's lattice constant in the DFT code (2 atoms): 8 s on 8 vCPUs (AMD EPYC).", "rev-vdW-DF2 relaxation of a clean slab, 2 runs (50 atoms): 6 to 47 s each on 16 vCPUs (AMD EPYC).", "rev-vdW-DF2 single point of a clean slab, with the search for lower states, in the DFT code (50 atoms): 43 s on 16 vCPUs (AMD EPYC).", "rev-vdW-DF2 states of a free atom in the DFT code (1 atoms): 65 s on 8 vCPUs (Intel Xeon).", "rev-vdW-DF2 points that settle a minimum, and its search for lower states, in the DFT code, 2 runs (51 atoms): 136 to 804 s each on 16 vCPUs (AMD EPYC, Intel Xeon).", "rev-vdW-DF2 single points that steer the search in the DFT code, 2 runs (51 atoms): 37 to 123 s each on 16 vCPUs (Intel Xeon).", "rev-vdW-DF2 points that settle a saddle, and its search for lower states, in the DFT code, 2 runs (51 atoms): 507 to 1,377 s each on 16 vCPUs (AMD EPYC, Intel Xeon).", "PBEsol scan of a sheet's lattice constant in the DFT code (2 atoms): 5 s on 8 vCPUs (AMD EPYC).", "PBEsol relaxation of a clean slab, 2 runs (50 atoms): 5 to 38 s each on 16 vCPUs (AMD EPYC).", "PBEsol single point of a clean slab, with the search for lower states, in the DFT code (50 atoms): 46 s on 16 vCPUs (AMD EPYC).", "PBEsol states of a free atom in the DFT code (1 atoms): 35 s on 8 vCPUs (Intel Xeon).", "PBEsol points that settle a minimum, and its search for lower states, in the DFT code (51 atoms): 122 s on 16 vCPUs (AMD EPYC).", "PBEsol single points that steer the search in the DFT code, 3 runs (51 atoms): 33 to 81 s each on 16 vCPUs (AMD EPYC 9755, Intel Xeon 6975P-C).", "PBEsol points that settle a saddle, and its search for lower states, in the DFT code, 2 runs (51 atoms): 350 to 640 s each on 16 vCPUs (Intel Xeon)."]}